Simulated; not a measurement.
{"formula": "GdNi2P2", "space_group": "I4/mmm", "property": "orbital make-up of the electronic states", "method": {"name": "r²SCAN, with Löwdin's projections of the states", "program": "our DFT code", "known_error": "In our tests on 61 crystals, our DFT code and VASP agreed within 0.05 eV on a centre and 1 point on a share nine times in ten, but another choice of orbitals often changes a share by 10 to 60% of itself, and typically moves a centre by 0.1 eV, or by 0.3 for an early metal's d and 0.7 for a metal's p."}, "notes": ["Our DFT code projects the states on free atoms' orbitals, made orthogonal by Löwdin's method, and our own script averages over energy, so counts and shares are approximate.", "A shell's centre is the mean energy of the middle 80% of its filled states, over all its element's atoms, and its marks are the means around their 10% and 90% points. Its count includes its share of the bonds, so a formally empty shell has one too.", "r²SCAN puts Gd's filled 4f states about 3 eV too high, and its empty ones too low.", "Energies are from the Fermi level, and states are counted down to −12 eV, or −17 for Gd 5d and P 3p. A shell may have gaps between its marks, so its centre is a mean and needn't be a level. Weight in a distant band can pull a mark far out, and the centre too.", "Densities of states are of both spins, and are converged to about 5%, except beside narrow peaks and in dips. Those at the Fermi level are averaged over about 0.1 eV, so beside a steep edge they take in its tail.", "The rest of the states lies in shells that aren't named, such as most elements' outer s, or in no orbital, as between the atoms. Most metals' empty p shells aren't projected on, so their neighbours' counts and shares take in part of that weight.", "The d shell of Gd is wide enough to take in part of the neighbours' states, so its weight in the filled states and at the Fermi level can be too high.", "These states are calculated without spin–orbit coupling, which would split Gd 4f.", "The remaining notes are on the crystal's structure and ground state.", "r²SCAN can choose the wrong magnetic order in a metal."], "values": {"filled_shells": {"Gd 5d": {"electrons_per_atom": 2.4, "centre_eV": null, "lower_mark_eV": null, "upper_mark_eV": -0.7}, "Gd 4f": {"electrons_per_atom": 7.1, "centre_eV": -5.22, "lower_mark_eV": -5.4, "upper_mark_eV": -5.0}, "Ni 3d": {"electrons_per_atom": 8.9, "centre_eV": -2.46, "lower_mark_eV": -4.6, "upper_mark_eV": -0.8}, "P 3p": {"electrons_per_atom": 3.7, "centre_eV": -5.2, "lower_mark_eV": -7.6, "upper_mark_eV": -2.0}}, "states_at_the_fermi_level_per_eV_per_atom": 0.31, "mean_states_per_eV_per_atom_in_ranges_from_the_fermi_level": {"−1.5 to 0 eV": 0.68, "−0.3 to 0 eV": 0.38, "0 to 0.3 eV": 0.27, "0 to 1.5 eV": 0.37}, "shares_at_the_fermi_level_percent": {"Ni 3d": 48, "P 3p": 23, "Gd 5d": 18, "Gd 4f": 3, "the rest": 8}, "states_at_the_fermi_level_per_eV_per_atom_of_its_element": {"Gd 5d": 0.28, "Gd 4f": 0.047, "Ni 3d": 0.37, "P 3p": 0.18}}, "structure": {"cell": {"a": 3.885, "c": 9.359}, "sites": [["Gd", "2a", 0, 0, 0], ["Ni", "4d", 0, 0.5, 0.25], ["P", "4e", 0, 0, 0.3748]], "relaxed_in": "r²SCAN", "starting_structure": "a calculated one from the Materials Project"}, "ground_state": {"method": "r²SCAN", "program": "our DFT code", "energy_above_hull_meV_per_atom": 0, "magnetic_order": "antiferromagnetic"}, "notes_on_the_results": {"notes": ["Part of Gd 5d lies far down, among the s bands, which pull its lower mark down to −10.8 eV, and can pull its centre too, which comes out at −3.82 eV, so neither is given as a value.", "Within 1.5 eV of the Fermi level the density of states, per eV and atom and averaged over about 0.1 eV, is highest (1.43) at −0.80 eV. It stays above half of that from −1.08 to −0.58 eV. Within 1.5 eV of the Fermi level it is lowest (0.21) at +0.45 eV."]}, "run_times": {"this_property": ["Our DFT code, r²SCAN single point with density of states (10 atoms, 10×10×10 k-mesh, 18×18×18 k-mesh for the density of states, spin-polarised): 2.5 min on 16 vCPUs (AMD EPYC)."]}}